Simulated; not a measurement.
{"fragment": "Pt(CH3)2(CO)2", "formula": "PtC4H6O2", "covered_by": "Si*, 25 in the cell, or 15.8 a nm²", "face": "PtSi(011)", "about": "Part of a network of reactions for the thermal atomic layer deposition of PtSi on itself. The slab was cut from the crystal at rev-vdW-DF2's lattice (a = 5.657, b = 3.626, c = 5.967 Å), and is 8.2 Å thick, with its lowest 50% of atoms held and Si outermost. In rev-vdW-DF2 it had the lowest surface energy of 37 endings of 9 low-index faces that aren't polar, each in its smallest cell, at chemical potentials midway between those of the film's equilibria with its two neighbouring solids. In rev-vdW-DF2's tests of this slab with Cl, CO and an adatom, a finer k-mesh than the energies' moved an energy of adsorption by up to 0.02 eV (1.4%), and more held layers by 0.11 eV (9.7%), where the percentages are of those energies' mean size.", "method": "Plane-wave PAW DFT in our DFT code. rev-vdW-DF2 made the structures and vibrations, from starts that learned potentials proposed, and r²SCAN+rVV10, optB88-vdW and RPBE are single points on those structures. optB88-vdW is close kin to rev-vdW-DF2, so their agreement shows little. RPBE has no dispersion, so it binds large fragments too weakly, to the slab and to each other. A star marks what is adsorbed. Energies are electronic, with no zero-point energy unless they say so. PET-MAD ran with D3 dispersion. The slab is Pt48Si48, with its lowest 48 atoms held, in a cell of 1.58 nm² by 27.5 Å, with a dipole correction. Its k-mesh is 2×2 shifted for structures and 2×2 shifted for energies, which are extrapolated from a Gaussian smearing of 0.2 eV. Each energy had a search for lower electronic states. rev-vdW-DF2's also tested for a magnet, and the other methods have spin only where it found one. In a bond or a structure the slab's atoms are marked (s) and the layer's (l), and z is from the slab's highest atom under the layer alone. Atoms count as bonded within 1.22 times the sum of their covalent radii plus 0.1 Å, and hollows of different stacking aren't told apart. Wavenumbers are with the slab held still, so by the reduced mass the stretch of a bond to one of its atoms is too low, by up to about half where that atom is much the lighter. The layer is held still too, so the stretch of a heavy atom's bond to one of its light atoms can be several times too low. The layer serves as the surface. Its atoms stay near their places in the lowest arrangement found in which all touch the slab, and none of the slab's moves by over about 1.8 Å. Each energy is taken against that layer alone. Whatever the equation names is added to the whole layer. Whether such a layer would form, or last at a process's temperature, isn't tested here.", "the_layer_alone_in_rev-vdW-DF2": {"copies_by_their_bonds": {"Si to 1 Pt and 1 Si": 13, "Si to 1 Si": 7, "Si to 1 Pt and 2 Si": 2, "Si to 2 Pt and 1 Si": 2, "no bond to the slab": 1}, "contacts_of_bonding_length_between_copies": {"Si–Si": 39}, "it_rebuilds_the_face": "It moves atoms of the slab by up to about 0.8 Å."}, "known_errors": ["Against 9 binding energies of H, O and small molecules on Ru, Rh and Ir, derived from measurements, the mean absolute error was 0.33 eV (29% of the mean size) in rev-vdW-DF2, 0.49 (43%) in r²SCAN+rVV10, 0.33 (29%) in optB88-vdW and 0.29 (25%) in RPBE. In rev-vdW-DF2, all of them were too strong. RPBE's error is mostly that of NH₃ and two alkanes, which it binds too weakly or not at all. In rev-vdW-DF2, 7 differences between them of over 0.2 eV (0.61 on average) were 25% off, and 100% had the right sign. So rev-vdW-DF2 missed our pass mark (0.2 eV and 25%, with differences under 50% off and 85% right in sign). Trends between faces are barely tested. No measured case had a halogen, a precursor or a large ligand, or was on Mo or a compound.", "In all 26 whole reactions that were checked against tabulated enthalpies (of metal halides, carbonyls and RuO₄), all four methods put the way from the gaseous precursor to the film too far uphill, by a mean 1.6 to 1.9 eV a molecule (47% to 57% of the mean size). Their spread doesn't show this error, and how it's shared among the steps is unknown.", "That check is of clean faces. Among spectators only two values were checked, water's binding among O on Ru and CO's barrier to burning among O on Rh (with 0.44 of a layer, against the measured 0.5), and the mean absolute error was 0.18 eV (20% of the mean size) in rev-vdW-DF2, 0.33 (37%) in r²SCAN+rVV10, 0.18 (21%) in optB88-vdW and 0.27 (30%) in RPBE. These are too few for a pass.", "A lower arrangement may exist. A fragment that is no step's reactant has seldom had such a start.", "Of 161 random states and tops on covered faces, a search twice as long from another seed found one lower by over 0.1 eV for 29 (18%), by 1.12 eV at most, and only a higher one for 25. It found one for 1 of the 2 that had none.", "In 14 random cases with no spin in the narrower cells, VASP's r²SCAN+rVV10 gave the saddles' heights over their two ends within 0.008 eV of this program's on average (1.0% of their mean size), and 0.04 eV at worst."], "search": "The learned potential PET-MAD relaxed 112 starts, and then 96 changes to the lowest. The starts brought the free molecule down onto the layer, and as that could bond its centre to the surface, 72 more were docked. Another learned potential relaxed the lowest again, with more starts. DFT relaxed 5 of the proposed structures.", "reaction": "Pt(CH3)2(CO)2(g) → Pt(CH3)2(CO)2*", "its_energy_eV": {"covered": {"rev-vdW-DF2": -1.08, "r²SCAN+rVV10": -1.16, "optB88-vdW": -1.33, "RPBE": 0.02, "range": "1.35 eV, 150% of their mean size (0.25 eV without RPBE)", "signs": "too near zero to tell"}, "clean": {"rev-vdW-DF2": -1.35, "r²SCAN+rVV10": -1.64, "optB88-vdW": -1.43, "RPBE": -0.2}}, "rise_from_the_clean_face_eV": {"rev-vdW-DF2": 0.26, "r²SCAN+rVV10": 0.48, "optB88-vdW": 0.1, "RPBE": 0.22, "range": "0.38 eV, 143% of their mean size (0.38 eV without RPBE)", "signs": "agree"}, "in_rev-vdW-DF2": {"bonded": "Pt to 1 Si", "bonded_on_the_clean_face": "Pt to 1 Si; C to 1 Si", "bonds_to_the_slab_Å": {"Pt1–Si(l)": [2.47]}, "own_bonds_Å": {"Pt1–C2": 2.12, "Pt1–C6": 2.12, "Pt1–C10": 1.95, "C10–O11": 1.15, "Pt1–C12": 1.96, "C12–O13": 1.15}, "bader_charge_e": -0.25, "bader_charges_e": {"Pt1": 0.25, "C2": -0.16, "C6": -0.16, "C10": 1.02, "O11": -1.1, "C12": 1.02, "O13": -1.1}, "work_function_eV": {"the_layer_alone": 4.58, "with_it": 4.52}, "wavenumbers_cm-1": "20 26 34 58 60 80 82 85 115 129 139 144 279 365 391 396 420 443 455 513 532 781 788 851 855 1206 1229 1403 1410 1414 1429 2014 2031 2937 2939 3020 3021 3030 3035", "structure_Å": "Pt1 0.00 0.00 5.13; C2 -0.56 1.99 5.58; H3 -1.52 2.23 5.11; H4 -0.67 2.06 6.67; H5 0.18 2.74 5.25; C6 -2.05 -0.40 5.49; H7 -2.36 -1.41 5.19; H8 -2.68 0.33 4.96; H9 -2.22 -0.28 6.57; C10 1.85 0.63 5.16; O11 2.90 1.09 5.20; C12 0.25 -1.94 5.07; O13 0.28 -3.09 5.06; Si(l) -0.37 0.37 2.71"}, "doubts": ["Some of these results are doubtful; see the notes after them."], "notes_on_the_results": {"doubts": ["Pt(CH3)2(CO)2* moves distant atoms of the slab or the layer by up to 0.64 Å, so its energy may include a change of the face itself.", "On PET-MAD 23 of 112 starts of Pt(CH3)2(CO)2* on the clean face broke up, so it may split as it lands. Its state is only the lowest that stayed whole."]}, "run_times": ["a search for a fragment's layers with the learned potential PET-MAD (124 atoms): 2,722 s on 16 vCPUs (AMD EPYC).", "anneals by molecular dynamics, and relaxations with a learned potential, and not DFT (121 atoms): 119 s on one shared H100.", "relaxations with a learned potential, and not DFT, 2 runs (121 to 134 atoms): 1 to 36 s each on one shared H100.", "rev-vdW-DF2 relaxation of a slab in our DFT code, 10 runs (121 to 134 atoms): 138 to 1,311 s each on 16 vCPUs (AMD EPYC, Intel Xeon).", "rev-vdW-DF2 single point on a slab in our DFT code, with a search for lower electronic states, 4 runs (121 to 134 atoms): 43 to 1,124 s each on 16 vCPUs (AMD EPYC, Intel Xeon).", "a search for a fragment's poses with the learned potential PET-MAD (134 atoms): 1,891 s on 16 vCPUs (Intel Xeon).", "r²SCAN+rVV10 single point on a slab in our DFT code, with a search for lower electronic states, 2 runs (121 to 134 atoms): 294 to 398 s each on 16 vCPUs (Intel Xeon).", "optB88-vdW single point on a slab in our DFT code, with a search for lower electronic states, 2 runs (121 to 134 atoms): 41 to 66 s each on 16 vCPUs (AMD EPYC).", "RPBE single point on a slab in our DFT code, with a search for lower electronic states, 2 runs (121 to 134 atoms): 62 to 142 s each on 16 vCPUs (Intel Xeon).", "rev-vdW-DF2 force constants of an adsorbate by finite differences in our DFT code, 3 runs (134 atoms): 943 to 1,060 s each on 16 vCPUs (Intel Xeon)."]}